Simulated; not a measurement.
{"formula": "Tl3BiSc2Te6", "space_group": "C2/m", "property": "Bader charges", "method": {"name": "r²SCAN+rVV10, with Bader's analysis of the density", "program": "our DFT code", "known_error": "In our tests on over 100 crystals, our DFT code's and VASP's mean charges of an element differed by 0.01 e in the median, and by about 0.3 e at most, in perchlorates, where our DFT code's match a calculation with all the electrons."}, "notes": ["A Bader charge is not an oxidation state: in a salt it's usually smaller, and in an alloy it also counts how the atoms share the space.", "Our own script averages the atoms' charges, and gives any maximum of the density on a bond between two like atoms of a non-metal or metalloid to those atoms.", "The values leave out spin–orbit coupling.", "The remaining notes are on the crystal's structure and ground state.", "Without spin–orbit coupling, the gap in r²SCAN+rVV10 of a compound of Pb, Bi or Po can be far wider than the real one, as it is in PbTe and Bi₂Te₃.", "With spin–orbit coupling a gap in r²SCAN+rVV10 is usually too narrow, so it needn't be nearer the real one than the gap without."], "values": {"mean_charges_e": {"Tl": 0.48, "Bi": 0.85, "Sc": 1.7, "Te": -0.95}, "mean_basin_volumes_Å3": {"Tl": 31.5, "Bi": 26.0, "Sc": 12.2, "Te": 40.7}}, "structure": {"cell": {"a": 7.511, "b": 13.003, "c": 8.353, "beta": 107.42}, "sites": [["Tl", "2a", 0, 0, 0], ["Tl", "4g", 0, 0.3395, 0], ["Bi", "2d", 0, 0.5, 0.5], ["Sc", "4h", 0, 0.1679, 0.5], ["Te", "4i", 0.2187, 0, 0.707], ["Te", "8j", 0.2453, 0.3252, 0.7111]], "relaxed_in": "r²SCAN+rVV10", "starting_structure": "a calculated one from the Alexandria database"}, "ground_state": {"method": "r²SCAN+rVV10", "program": "our DFT code", "energy_above_hull_meV_per_atom": 6, "magnetic_order": "none"}, "notes_on_the_results": {"notes": ["The remaining notes are on the crystal's structure and ground state.", "Spin–orbit coupling takes the ground state's density of states at the Fermi level from 0.00 to 0.04 per eV per atom."]}, "run_times": {"this_property": ["Our DFT code, r²SCAN+rVV10 single point with Bader charges (12 atoms, 100 k-points): 34 s on 16 vCPUs (Intel Xeon)."]}}